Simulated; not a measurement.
{"film": "amorphous In–Ga–Zn oxide (In:Ga:Zn = 3:2:1)", "defect": "an oxygen vacancy", "method": "Plane-wave PAW DFT in VASP 6.6.1, with the potentials In_d, Ga_d_GW, Zn, O and H, at 450 eV, in a periodic amorphous cell of about 72 metal atoms, made self-consistent at the one k-point (¼, ¼, ¼). Each run begins with a rough one in PBEsol, which in a charged cell gives a BRMIX warning, as it starts from neutral atoms. Every run is a single point at a structure that r²SCAN relaxed in our DFT code, in a cell that a learned potential had quenched. A defect's structure is a minimum from a search about one site. It needn't be the lowest there, nor its charge the stable one. The cell has one defect for about 100 O, and a uniform background cancels any charge. Its O are matched to the perfect film's by the least movement, which also names any vacant site, and a distance from the defect is from the nearest of that site and its H. r²SCAN and LAK are meta-GGAs, and HSE06 is a screened hybrid. A quadrupole coupling, as NMR sees it, is C_Q = eQV_zz/h, where V_zz is the largest principal value in size of the electric field gradient at the nucleus, with the atoms at rest and no spin. η is that tensor's asymmetry, from 0 to 1, and near 1 the sign of C_Q means little. Q is 2.85783 for ²H, −25.58 for ¹⁷O, 772 for ¹¹⁵In, 107 for ⁷¹Ga and 122 for ⁶⁷Zn, in mb (Pyykkö, Mol. Phys. 116, 1328, 2018), the last good to 8%. The cores are frozen, so their polarisation is left out. The atoms described are any H, any hydroxyl's O, the nearest metal to any H on metal and, where electrons are trapped, the nearby metal or pair of metals whose spheres gain most s electrons in r²SCAN. Beside an H, those must also match the metals that hold the electrons in our DFT code. If that leaves no O or no metal, the most changed one is added, which is that within 4 Å whose 1s level the defect moves most, up or down. In, Ga and Zn count as bonded to O within 2.65, 2.35 and 2.5 Å, and to H within 2.45, 2.2 and 2.25, and H to O within 1.3.", "film's_making": "The film is modelled by 8 cubic, periodic and stoichiometric cells of 174 atoms, with no surface and no hydrogen of their own. A learned potential cooled each from a melt, at 10 K/ps from 1,900 to 700 K, at no pressure. r²SCAN relaxed the cells to zero pressure, though a cube keeps a shear stress of about 1 GPa, and aged them: it put a vacancy (neutral, and +2) or a proton at each O, or a hydride beside each metal atom, relaxed, undid that and relaxed again, and kept any form that was over 0.04 eV lower with no O–O or metal–metal bond. A wider search can still find lower ones. A sputtered or ALD film isn't made so, and its structure may differ.", "known_errors": "Against PySCF's r²SCAN with all electrons in 11 small molecules, the gradients at In, Ga and Zn were on average 10 to 12% too small with the usual potentials, and 2 to 4% with semicore ones, which free the next s and p shells. With either they were about 4% too small at O, and 3% too large at H. In four cells of amorphous InGaZnO₄, semicore potentials raised In's by 10%, Ga's by 9% and Zn's by 4%. No value here is corrected for that. In five defects' cells with the usual potentials, a cutoff of 600 eV or four k-points moved an element's in r²SCAN by under 1% on average. No larger cell was tried, and no second code has repeated a film.", "lab_check": "Against seven measured couplings of Zn, Ga and O in crystalline oxides and hydroxides, r²SCAN's median miss was 20%, which misses our bar of 15%, LAK's 20% and HSE06's 18%. r²SCAN's were 20 to 26% too small at three Ga, 43% at the one Zn, and up to 17% too large at three O. With semicore potentials, which we tried afterwards, its median miss was 18%. We found none at In or H, or in a film.", "series": "Quadrupole couplings: oxygen vacancies in amorphous In–Ga–Zn oxide (In:Ga:Zn = 3:2:1)", "cell": {"name": "cell 3, site 129", "atoms_with_no_defect": "In36 Ga24 Zn12 O102", "side_Å": 12.99, "film's_density_g/cm³": 6.15}, "charge": "0", "metals_about_the_vacant_site_in_the_perfect_film": "InGaZn2", "atoms_within_4_Å_of_the_defect_or_described_below,_by_their_numbers_in_this_cell,_xyz_in_Å": "the vacant site: 0.00 0.00 0.00; Ga 56: 0.72 -1.36 -0.81; Zn 68: 1.23 0.85 -1.38; O 90: -0.35 -1.98 0.66; In 12: 1.10 1.17 1.81; Zn 60: -2.43 0.00 -0.63; O 128: 1.20 2.29 0.00; O 152: -1.48 -0.01 -2.26; O 91: -2.26 1.77 0.11; O 101: 0.44 -0.53 2.81; O 166: 2.80 -0.17 1.36; Ga 47: -1.15 -1.50 2.53; O 117: -0.66 2.36 2.29; O 165: 2.36 -2.25 -1.18; In 20: -0.64 3.41 0.41; O 130: 0.17 -2.36 -2.60; O 98: 0.96 1.63 -3.16; O 110: -2.52 -0.27 2.73; Zn 70: -2.65 1.60 2.11; O 106: 3.42 1.18 -1.28; In 22: -1.53 1.90 -3.05", "about_this_form": ["In r²SCAN this form's highest filled level lies 0.3 to 0.7 eV under the conduction edge. "], "nuclei": [{"nucleus": "¹⁷O of atom 166", "is": "the most changed O within 4 Å", "neighbours_(and_how_many_O_each_metal_has)": "Ga at 1.81 Å (4 O), In at 2.14 Å (6 O), In at 2.21 Å (5 O)", "from_the_defect_Å": 3.12, "in_the_perfect_film": "Ga at 1.90 Å (4 O), Ga at 1.99 Å (4 O), In at 2.26 Å (6 O), In at 2.41 Å (6 O)", "moved_from_there_Å": 0.41, "in_the_perfect_film_in_r²SCAN": {"C_Q_MHz": -4.01, "η": 0.56}, "C_Q_MHz": {"r²SCAN": 5.31, "LAK": 4.99, "HSE06": 5.54}, "η": {"r²SCAN": 0.82, "LAK": 0.83, "HSE06": 0.82}}, {"nucleus": "⁷¹Ga of atom 56", "is": "a metal with a share of the trapped electrons", "neighbours": "O at 1.90, 1.92 and 2.12 Å; nearest metal Zn at 2.34 Å", "from_the_defect_Å": 1.74, "in_the_perfect_film": "O at 1.81, 1.83, 1.87 and 1.99 Å; nearest metal In at 3.04 Å", "moved_from_there_Å": 1.03, "s_electrons_gained_in_r²SCAN": 0.13, "in_the_perfect_film_in_r²SCAN": {"C_Q_MHz": -28.8, "η": 0.58}, "C_Q_MHz": {"r²SCAN": 30.1, "LAK": 31.0, "HSE06": 31.3}, "η": {"r²SCAN": 0.5, "LAK": 0.55, "HSE06": 0.52}}, {"nucleus": "⁶⁷Zn of atom 68", "is": "a metal with a share of the trapped electrons", "neighbours": "O at 1.97, 1.99 and 2.21 Å; nearest metal Ga at 2.34 Å", "from_the_defect_Å": 2.04, "in_the_perfect_film": "O at 1.89, 1.94, 2.03 and 2.21 Å; nearest metal In at 2.97 Å", "moved_from_there_Å": 0.82, "s_electrons_gained_in_r²SCAN": 0.09, "in_the_perfect_film_in_r²SCAN": {"C_Q_MHz": 44.4, "η": 0.6}, "C_Q_MHz": {"r²SCAN": 27.1, "LAK": 27.9, "HSE06": 28.3}, "η": {"r²SCAN": 0.52, "LAK": 0.56, "HSE06": 0.58}}], "other_atoms_within_4_Å": {"columns": "the atom (and its neighbours), its distance from the defect in Å, C_Q in MHz in the perfect film in r²SCAN, the same here in r²SCAN, LAK and HSE06, and η here in r²SCAN", "rows": ["O 90 (InGa2) 2.12 -4.78 5.28 -5.00 5.50 0.99", "In 12 (5 O, was 6 O) 2.42 -134 -151 -150 -160 0.77", "Zn 60 (3 O, was 4 O) 2.51 24.6 52.4 53.4 52.9 0.22", "O 128 (In3Zn) 2.58 -2.91 -2.75 -2.62 -2.96 0.32", "O 152 (In2Zn, was In2Zn2) 2.70 2.96 5.07 4.72 5.36 0.31", "O 91 (InGaZn2) 2.87 -1.49 -2.00 -1.93 -2.01 0.83", "O 101 (In2Ga) 2.90 3.64 5.10 4.71 5.36 0.50", "Ga 47 (5 O) 3.16 12.1 13.4 13.5 13.7 0.95", "O 117 (In3Zn) 3.35 -2.42 -2.34 -2.17 -2.51 0.80", "O 165 (In2Ga) 3.47 5.04 3.56 3.28 3.70 0.50", "In 20 (6 O) 3.49 116 100 98 105 0.47", "O 130 (In3Ga, was In3) 3.51 5.72 -2.06 -1.93 -2.20 0.41", "O 98 (InGaZn2, was GaZn2) 3.68 4.36 3.59 3.38 3.71 0.75", "O 110 (Ga2Zn) 3.72 5.66 5.43 5.07 5.66 0.30", "Zn 70 (5 O) 3.75 7.8 -7.6 -7.8 -8.0 0.81", "O 106 (In2GaZn, was In2Ga) 3.84 3.36 -1.91 -1.85 -1.99 0.84", "In 22 (6 O) 3.90 292 290 288 305 0.43"]}, "run_times": ["r²SCAN ground state, with core levels and field gradients, in VASP, 2 runs (173 to 174 atoms): 499 to 928 s each on 16 vCPUs (AMD EPYC, Intel Xeon).", "LAK ground state, with core levels and field gradients, in VASP (173 atoms): 984 s on 16 vCPUs (AMD EPYC).", "HSE06 ground state, with core levels and field gradients, in VASP (173 atoms): 3,729 s on 16 vCPUs (AMD EPYC)."]}